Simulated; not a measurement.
{"formula": "NaV3(SO4)2(OH)6", "space_group": "R-3m", "property": "orbital make-up of the electronic states", "method": {"name": "r²SCAN+U (U = 1 eV on V), with Löwdin's projections of the states", "program": "our DFT code", "known_error": "In our tests on eleven compounds of Cr to Ni, VASP's U, which acts on other orbitals than our DFT code's, gave the d states 1 to 9 points more of the valence edge, in one made the lowest empty state another band's, and moved the d states' centre up by up to 0.4 eV and the anion's p down by up to 0.6 in the five where those were compared, while another choice of orbitals often changes a share by 10 to 60% of itself."}, "notes": ["Our DFT code projects the states on free atoms' orbitals, made orthogonal by Löwdin's method, and our own script averages over energy, so counts and shares are approximate.", "A shell's centre is the mean energy of the middle 80% of its filled states, over all its element's atoms, and its marks are the means around their 10% and 90% points. Its count includes its share of the bonds, so a formally empty shell has one too.", "What a shell has below the lowest energy that is counted, as in the 2s bands of N, O and F, is left out, so its count can be short.", "Energies are from the valence-band top, and states are counted down to −12 eV. A shell may have gaps between its marks, so its centre is a mean and needn't be a level. Weight in a distant band can pull a mark far out, and the centre too.", "The U lowers the filled states of the shell that it acts on and raises the empty ones, so these figures depend on its size.", "The shares of the highest filled and the lowest empty state are means over any states that are degenerate with them. Those within 0.3 eV can differ, since a flatter band nearby can outweigh that state.", "The rest of the states lies in shells that aren't named, such as most elements' outer s, or in no orbital, as between the atoms. Most metals' empty p shells aren't projected on, so their neighbours' counts and shares take in part of that weight.", "The remaining notes are on the crystal's structure and ground state.", "In our tests on oxides, the gap in r²SCAN with a U missed measured ones by 0.5 eV on average, and was about as often too wide as too narrow.", "r²SCAN+U can choose the wrong magnetic order, or give one to a crystal that really has none."], "caution": "The crystal's structure or ground state is in some doubt; see the notes after the results.", "structure": {"cell": {"a": 7.286, "c": 16.832}, "sites": [["Na", "3a", 0, 0, 0], ["V", "9d", 0.5, 0, 0.5], ["H", "18h", 0.1386, 0.8614, 0.5615], ["S", "6c", 0, 0, 0.3111], ["O", "6c", 0, 0, 0.3982], ["O", "18h", 0.111, 0.889, 0.7179], ["O", "18h", 0.127, 0.873, 0.1331]], "relaxed_in": "r²SCAN+U (U = 1 eV on V)", "starting_structure": "a measured one, of the deuterated compound, from the Crystallography Open Database"}, "values": {"filled_shells": {"V 3d": {"electrons_per_atom": 3.1, "centre_eV": -2.14, "lower_mark_eV": -6.5, "upper_mark_eV": -0.1}, "H 1s": {"electrons_per_atom": 0.3, "centre_eV": -7.36, "lower_mark_eV": -8.5, "upper_mark_eV": -5.7}, "S 3p": {"electrons_per_atom": 1.2, "centre_eV": -8.11, "lower_mark_eV": -8.7, "upper_mark_eV": -5.4}, "O 2p": {"electrons_per_atom": 5.0, "centre_eV": -4.72, "lower_mark_eV": -8.2, "upper_mark_eV": -2.5}}, "shares_within_0.3_eV_of_the_valence_band_top_percent": {"V 3d": 77, "O 2p": 21, "the rest": 1}, "shares_within_0.3_eV_of_the_conduction_band_bottom_percent": {"V 3d": 88, "O 2p": 11, "the rest": 1}, "shares_of_the_highest_filled_state_percent": {"V 3d": 72, "O 2p": 26, "H 1s": 1, "S 3p": 1, "the rest": 1}, "shares_of_the_lowest_empty_state_percent": {"V 3d": 90, "O 2p": 8, "the rest": 1}, "other_spins_edge_below_the_valence_band_top_eV": 1.97, "other_spins_edge_above_the_conduction_band_bottom_eV": 1.34, "top_and_bottom_have_opposite_spins": false}, "ground_state": {"method": "r²SCAN+U", "program": "our DFT code", "energy_above_hull_meV_per_atom": 0, "magnetic_order": "ferromagnetic", "kind_of_order_is_decided_in_this_method": false}, "notes_on_the_results": {"notes": ["The remaining notes are on the crystal's structure and ground state.", "The magnetic order is undecided, since the lowest states are too close to rank with confidence.", "The electrons with a U may settle in several states, and this is the lowest that a search found in this cell."]}, "run_times": {"this_property": ["Our DFT code, r²SCAN+U single point with density of states (26 atoms, 5×5×5 k-mesh, 10×10×10 k-mesh for the density of states, spin-polarised): 62 s on 16 vCPUs (AMD EPYC)."]}}